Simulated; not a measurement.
{"formula": "Nb3SeI7", "space_group": "P3m1", "property": "one free layer's structure and bands, and the energy to peel it off the crystal", "method": {"name": "r²SCAN+rVV10", "program": "dft", "known_error": "In our tests its exfoliation energies lay within the wide scatter of measurements for three crystals and 35% under the one measurement for a fourth, the gaps of 11 monolayers were on average a fifth narrower than tunnelling spectra give on a substrate (which itself narrows them), and the ionisation energies of three dichalcogenides were within 0.15 eV of the usual values on a substrate, so that with the narrow gaps their affinities came out 0.4 to 0.6 eV too large, while wide-gap BN's ionisation energy was 1.5 eV too small."}, "notes": ["A layer's two faces differ, and the crystal's layers all point one way, so the free layer's energy includes that of the field across it, which the crystal lacks.", "The layer is polar, so its ionisation energies and affinities are for its lower face and then its upper one, by the heights in its structure.", "The layer's values leave out spin–orbit coupling, which can narrow a gap by several tenths of an eV, and move its edges, where they have I states.", "The shortest contact between the crystal's layers is Se–I.", "The layer was relaxed with about 14 Å of vacuum between its images, keeping its symmetry, and wasn't tested for distortions or unstable vibrations. Its cell is converged to about 0.3% by its stress, with any steps made between relaxations in fixed cells.", "The space group and the ground state are the bulk crystal's, as are the sizes of the errors in the later notes, though their warnings about the method hold for the layer too."], "caution": "Some of these results are doubtful; see the notes after them.", "values": {"exfoliation_energy_meV_per_Å2": 18.9, "exfoliation_energy_meV_per_atom": 87, "layer_band_gap_eV": 0.79, "layer_gap_is_direct": true, "layer_valence_top_at": "Γ", "layer_conduction_bottom_at": "Γ", "layer_ionisation_energy_eV": [5.81, 4.94], "layer_electron_affinity_eV": [5.02, 4.15], "layer_step_in_vacuum_level_eV": 0.87, "layer_magnetic_order": "none", "layer_thickness_between_outermost_nuclei_Å": 3.72, "layer_strain_when_freed_percent": 0.0, "layer_spacing_in_the_crystal_Å": 6.81, "shortest_contact_between_layers_Å": 3.82}, "structure": {"free_layer": {"layer_group_in_its_standard_setting": "p3m1", "cell": {"a": 7.627, "b": 7.627, "gamma": 120.0}, "columns": ["element", "x", "y", "height_Å"], "atoms": [["Nb", 0.2026, 0.4051, -0.006], ["Nb", 0.2026, 0.7974, -0.006], ["Nb", 0.5948, 0.7974, -0.006], ["Se", 0.3333, 0.6667, -1.861], ["I", 0.3376, 0.1688, -1.552], ["I", 0.8312, 0.1688, -1.552], ["I", 0.8312, 0.6624, -1.552], ["I", 0.0, 0.0, 1.458], ["I", 0.5019, 0.0038, 1.861], ["I", 0.5019, 0.4981, 1.861], ["I", 0.9962, 0.4981, 1.861]], "relaxed_in": "r²SCAN+rVV10"}, "bulk_crystal": {"cell": {"a": 7.627, "c": 6.808}, "sites": [["Nb", "3d", 0.1305, 0.8695, 0], ["Se", "1a", 0, 0, 0.2727], ["I", "1b", "1/3", "2/3", 0.7853], ["I", "3d", 0.5018, 0.4982, 0.2289], ["I", "3d", 0.8312, 0.1688, 0.7288]], "relaxed_in": "r²SCAN+rVV10", "starting_structure": "a calculated one, made by putting other elements into a structure from the Materials Project or the Crystallography Open Database and relaxing it with the learned potential PET-OMat"}}, "ground_state": {"method": "r²SCAN+rVV10", "program": "dft", "energy_above_hull_meV_per_atom": 0, "magnetic_order": "none"}, "notes_on_the_results": {"notes": ["Where the edges lie is less sure than the gap, since other valleys may come close.", "The layer's gap in HSE06 isn't given, since that is set up only for a layer with a gap of its own whose two faces' vacuum levels differ by under 0.5 eV.", "In the DFT code's r²SCAN+rVV10, with no dipole correction, the layer's gap is 0.72 eV with spin–orbit coupling and 0.79 eV without. Without the dipole correction, the field of the layer's images can move both these results, so neither can be set against the 0.79 eV that it has with that correction.", "The gap with spin–orbit coupling isn't given as a value, since its run lacks a dipole correction.", "The remaining notes are on the crystal's structure and ground state.", "Learned potentials relaxed some other structures of this formula and put them higher, and DFT didn't calculate them, so one may still be lower.", "At its size, the gap in r²SCAN+rVV10 is typically 20 to 40% too narrow, by our tests, and can be under half the real one."]}, "run_times": {"this_property": ["r²SCAN+rVV10 single point, 10 runs (11 atoms): from 18 s to 47 s (both of those: 96 k-points) on 4 vCPUs (Intel Xeon), summing to 5.0 min.", "r²SCAN+rVV10 single point (11 atoms, 96 k-points): 10 s on 16 vCPUs (AMD EPYC).", "r²SCAN+rVV10 relaxation in a fixed cell, 2 runs (11 atoms, 16 k-points, cell with vacuum, 5 steps): 10 to 16 s each on 16 vCPUs (Intel Xeon).", "r²SCAN+rVV10 single point with band energies, 2 runs (11 atoms, 16 k-points, bands at 33 k-points, cell with vacuum): 20 to 42 s each on 16 vCPUs (Intel Xeon).", "r²SCAN+rVV10 single point with band energies, 2 runs (11 atoms, 16 k-points, bands at 6 k-points, cell with vacuum): 30 to 40 s each on 4 vCPUs (Intel Xeon).", "r²SCAN+rVV10+SOC single point with band energies (11 atoms, 36 k-points, bands at 7 k-points, cell with vacuum): 58 s on 16 vCPUs (Intel Xeon).", "Together these used 66 vCPU-minutes."]}}